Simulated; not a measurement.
{"formula": "La2MgAu4Al3", "space_group": "P-4m2", "property": "orbital make-up of the electronic states", "method": {"name": "r²SCAN, with Löwdin's projections of the states", "program": "our DFT code", "known_error": "In our tests on 61 crystals, our DFT code and VASP agreed within 0.05 eV on a centre and 1 point on a share nine times in ten, but another choice of orbitals often changes a share by 10 to 60% of itself, and typically moves a centre by 0.1 eV, or by 0.3 for an early metal's d and 0.7 for a metal's p."}, "notes": ["Our DFT code projects the states on free atoms' orbitals, made orthogonal by Löwdin's method, and our own script averages over energy, so counts and shares are approximate.", "A shell's centre is the mean energy of the middle 80% of its filled states, over all its element's atoms, and its marks are the means around their 10% and 90% points. Its count includes its share of the bonds, so a formally empty shell has one too.", "Energies are from the Fermi level, and states are counted down to −12 eV, or −17 for La 5d and Al 3p. A shell may have gaps between its marks, so its centre is a mean and needn't be a level. Weight in a distant band can pull a mark far out, and the centre too.", "Densities of states are of both spins, and are converged to about 5%, except beside narrow peaks and in dips. Those at the Fermi level are averaged over about 0.1 eV, so beside a steep edge they take in its tail.", "The rest of the states lies in shells that aren't named, such as most elements' outer s, or in no orbital, as between the atoms. Most metals' empty p shells aren't projected on, so their neighbours' counts and shares take in part of that weight.", "The d shell of La is wide enough to take in part of the neighbours' states, so its weight in the filled states and at the Fermi level can be too high.", "The f shell of La is empty in the free atom, so its count is mixed in from other states, and its weight in the filled states and at the Fermi level depends much on the projection.", "These states are calculated without spin–orbit coupling, which would split Au 5d."], "structure": {"cell": {"a": 4.51, "c": 10.494}, "sites": [["La", "2g", 0, 0.5, 0.2574], ["Mg", "1a", 0, 0, 0], ["Au", "1c", 0.5, 0.5, 0.5], ["Au", "1d", 0, 0, 0.5], ["Au", "2g", 0, 0.5, 0.8652], ["Al", "1b", 0.5, 0.5, 0], ["Al", "2g", 0, 0.5, 0.6255]], "relaxed_in": "r²SCAN", "starting_structure": "a calculated one from the Alexandria database"}, "values": {"filled_shells": {"La 5d": {"electrons_per_atom": 2.2, "centre_eV": -2.19, "lower_mark_eV": -6.3, "upper_mark_eV": -0.2}, "La 4f": {"electrons_per_atom": 0.1, "centre_eV": -1.88, "lower_mark_eV": -5.5, "upper_mark_eV": -0.2}, "Au 5d": {"electrons_per_atom": 9.6, "centre_eV": -5.23, "lower_mark_eV": -6.2, "upper_mark_eV": -4.2}, "Al 3p": {"electrons_per_atom": 2.5, "centre_eV": -2.76, "lower_mark_eV": -6.3, "upper_mark_eV": -0.3}}, "states_at_the_fermi_level_per_eV_per_atom": 0.65, "mean_states_per_eV_per_atom_in_ranges_from_the_fermi_level": {"−1.5 to 0 eV": 0.53, "−0.3 to 0 eV": 0.63, "0 to 0.3 eV": 0.61, "0 to 1.5 eV": 0.42}, "shares_at_the_fermi_level_percent": {"La 5d": 42, "Al 3p": 29, "Au 5d": 7, "La 4f": 3, "the rest": 19}, "states_at_the_fermi_level_per_eV_per_atom_of_its_element": {"La 5d": 1.36, "La 4f": 0.1, "Au 5d": 0.11, "Al 3p": 0.62}}, "ground_state": {"method": "r²SCAN", "program": "our DFT code", "energy_above_hull_meV_per_atom": 16, "magnetic_order": "none"}, "notes_on_the_results": {"notes": ["Within 1.5 eV of the Fermi level the density of states, per eV and atom and averaged over about 0.1 eV, is highest (0.72) at −0.30 eV. It stays above half of that from −1.33 to +0.83 eV. Within 1.5 eV of the Fermi level it is lowest (0.31) at +1.35 eV."]}, "run_times": {"this_property": ["Our DFT code, r²SCAN single point with density of states (10 atoms, 256 k-points, 1,575-point k-mesh for the density of states): 29 s on 16 vCPUs (AMD EPYC)."]}}